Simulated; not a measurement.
{"layers_of": "RhCp", "formula": "RhC5H5", "series": "Only the coverage changes.", "abbreviations": {"Cp": "cyclopentadienyl, C5H5"}, "face": "Rh(100)", "about": "Part of a network of reactions for the thermal atomic layer deposition of Rh on itself. The slab was cut from the crystal at rev-vdW-DF2's lattice (a = 3.811 Å), and is 7.6 Å thick, with its lowest 60% of atoms held. In rev-vdW-DF2 its surface energy is 14% above that of the lowest face that was tried, (111). In rev-vdW-DF2's tests of this slab with Cl, CO and an adatom, a finer k-mesh than the energies' moved an energy of adsorption by up to 0.01 eV (0.6%), a wider cell (where the site was the same) by 0.007 eV (0.4%), and more held layers by 0.02 eV (1.1%), where the percentages are of those energies' mean size.", "method": "Plane-wave PAW DFT in our DFT code. rev-vdW-DF2 made the structures and vibrations, from starts that learned potentials proposed, and r²SCAN+rVV10, optB88-vdW and RPBE are single points on those structures. optB88-vdW is close kin to rev-vdW-DF2, so their agreement shows little. RPBE has no dispersion, so it binds large fragments too weakly, to the slab and to each other. A star marks what is adsorbed. Energies are electronic, with no zero-point energy unless they say so. PET-MAD ran with D3 dispersion. The slab is Rh80, with its lowest 48 atoms held, in a cell of 1.16 nm² by 27.5 Å, with a dipole correction. Its k-mesh is 2×2 shifted for structures and 3×3 for energies, which are extrapolated from a Gaussian smearing of 0.2 eV. Each energy had a search for lower electronic states. rev-vdW-DF2's also tested for a magnet, and the other methods have spin only where it found one. Each layer is the lowest that was found with every copy whole and touching the slab, and with no atom of the slab over about 1.8 Å from its site. It has to repeat with the cell, so an order that doesn't fit is missed. Copies may not come within bonding distance, of about 1.25 single bonds, except by metal, Si or B atoms, or as bare P. Nothing here tests a layer against breaking up, or against a compound of the film. The cell holds only a few copies, and some counts can't pack evenly in it. So where the binding jumps, and by how much, depends on the cell as well as on the ligand. ", "known_errors": ["Against 9 binding energies of H, O and small molecules on Ru, Rh and Ir, derived from measurements, the mean absolute error was 0.33 eV (29% of the mean size) in rev-vdW-DF2, 0.49 (43%) in r²SCAN+rVV10, 0.33 (29%) in optB88-vdW and 0.29 (25%) in RPBE. In rev-vdW-DF2, all of them were too strong. RPBE's error is mostly that of NH₃ and two alkanes, which it binds too weakly or not at all. In rev-vdW-DF2, 7 differences between them of over 0.2 eV (0.61 on average) were 25% off, and 100% had the right sign. So rev-vdW-DF2 missed our pass mark (0.2 eV and 25%, with differences under 50% off and 85% right in sign). Trends between faces are barely tested. No measured case had a halogen, a precursor or a large ligand, or was on Mo or a compound.", "Against the 7 densest layers seen in vacuum on Ru and Rh, the mean absolute error was 0.10 of a layer (17% of the mean size) in rev-vdW-DF2, 0.14 (23%) in r²SCAN+rVV10, 0.10 (17%) in optB88-vdW and 0.08 (14%) in RPBE. Ours end where one more molecule binds by under 30 kT, partly at assumed temperatures, and Cl's and Br's were 56% and 31% too dense in rev-vdW-DF2, though slow sticking may limit the measured ones. Against 2 measured falls of binding with coverage on Ru, the mean absolute error was 0.18 eV (41% of the mean size) in rev-vdW-DF2, 0.15 (34%) in r²SCAN+rVV10, 0.18 (40%) in optB88-vdW and 0.07 (16%) in RPBE. So rev-vdW-DF2 met our pass mark (20% in the layers, and 0.2 eV and 50% in the falls). No measured case was of a large ligand, or on Mo or a compound.", "For 42 random fragments and faces, a search twice as long from another seed differed by 0.010 eV a copy on average over 216 counts (4% of their mean change with coverage), and 0.24 at worst, where no atom of the slab had moved by over 0.8 Å. Where one had, it was 0.037 eV a copy on average over 69 counts (11% of their mean change with coverage), and 0.23 at worst.", "In 54 random cases with no spin in the narrower cells, VASP's r²SCAN+rVV10 gave the changes in a copy's mean energy with coverage within 0.011 eV of this program's on average (2.4% of their mean size), and 0.05 eV at worst."], "search": "At each count the learned potential PET-MAD began 64 to 96 relaxations, of ordered and random arrangements and of changes to the lowest. Another learned potential also ranked the lowest, with short anneals. DFT relaxed up to 4 of each count, and a lower one may exist.", "reaction": "Rh(solid) + 5 CH4(g) → Rh(Cp)* + 7.5 H2(g)", "how_to_read": "A further copy's energy is the mean for those added since the row before. Structures have z from the clean slab's highest atom, and leave out H. Distances between copies leave out H.", "clean_face_in_rev-vdW-DF2": {"sides_Å": [[10.78, 0.0], [0.0, 10.78]], "repeats_of_its_smallest_cell": 16, "work_function_eV": 5.37, "highest_atoms_Å": "Rh 1.35 1.35 -1.82; Rh 1.35 4.04 -1.82; Rh 1.35 6.74 -1.82; Rh 1.35 9.43 -1.82; Rh 4.04 1.35 -1.82; Rh 4.04 4.04 -1.82; Rh 4.04 6.74 -1.82; Rh 4.04 9.43 -1.82; Rh 6.74 1.35 -1.82; Rh 6.74 4.04 -1.82; Rh 6.74 6.74 -1.82; Rh 6.74 9.43 -1.82; Rh 9.43 1.35 -1.82; Rh 9.43 4.04 -1.82; Rh 9.43 6.74 -1.82; Rh 9.43 9.43 -1.82; Rh 0.00 0.00 0.00; Rh 0.00 2.70 0.00; Rh 0.00 5.39 0.00; Rh 0.00 8.09 0.00; Rh 2.70 0.00 0.00; Rh 2.70 2.70 0.00; Rh 2.70 5.39 0.00; Rh 2.70 8.09 0.00; Rh 5.39 0.00 0.00; Rh 5.39 2.70 0.00; Rh 5.39 5.39 0.00; Rh 5.39 8.09 0.00; Rh 8.09 0.00 0.00; Rh 8.09 2.69 0.00; Rh 8.08 5.39 0.00; Rh 8.09 8.09 0.00"}, "layers": [{"copies": 1, "per_nm²": 0.9, "each_further_copy_eV": {"rev-vdW-DF2": 4.42, "r²SCAN+rVV10": 4.85, "optB88-vdW": 4.48, "RPBE": 6.31, "range": "1.89 eV, 38% of their mean size (0.43 eV without RPBE)", "signs": "agree"}, "in_rev-vdW-DF2": {"copies_by_their_bonds": {"C to 1 Rh (×4); Rh to 4 Rh": 1}, "bonds_to_the_slab_Å": {"C–Rh": "2.11 to 2.25", "Rh–Rh": "2.47 to 2.68"}, "mean_bader_charge_e": -0.19, "work_function_eV": 4.57, "largest_move_of_a_slab_atom_Å": 0.2, "structure_Å": "Rh 4.04 12.43 1.72; C 5.23 9.77 2.20; C 4.04 10.58 2.53; C 2.86 9.77 2.20; C 3.30 8.38 2.02; C 4.78 8.38 2.02"}}, {"copies": 2, "per_nm²": 1.7, "each_further_copy_eV": {"rev-vdW-DF2": 4.49, "r²SCAN+rVV10": 5.05, "optB88-vdW": 4.34, "RPBE": 5.14, "range": "0.80 eV, 17% of their mean size (0.71 eV without RPBE)", "signs": "agree"}, "mean_of_all_copies_eV": {"rev-vdW-DF2": 4.46, "r²SCAN+rVV10": 4.95, "optB88-vdW": 4.41, "RPBE": 5.72}, "in_rev-vdW-DF2": {"copies_by_their_bonds": {"Rh to 4 Rh": 2}, "bonds_to_the_slab_Å": {"Rh–Rh": "2.58 to 2.60"}, "to_the_nearest_other_copy_Å": "4.01", "mean_bader_charge_e": 0.14, "work_function_eV": 4.21, "largest_move_of_a_slab_atom_Å": 0.05, "structure_Å": "Rh 1.32 6.74 1.77; C 0.87 7.90 3.61; C 2.24 7.49 3.67; C 2.28 6.06 3.67; C 0.93 5.58 3.62; C 0.06 6.71 3.58; Rh 4.07 1.35 1.77; C 3.14 0.61 3.67; C 4.51 0.20 3.62; C 5.33 1.38 3.58; C 4.46 2.52 3.61; C 3.11 2.04 3.67"}}, {"copies": 3, "per_nm²": 2.6, "each_further_copy_eV": {"rev-vdW-DF2": 4.75, "r²SCAN+rVV10": 5.14, "optB88-vdW": 4.85, "RPBE": 7.13, "range": "2.38 eV, 44% of their mean size (0.39 eV without RPBE)", "signs": "agree"}, "mean_of_all_copies_eV": {"rev-vdW-DF2": 4.55, "r²SCAN+rVV10": 5.02, "optB88-vdW": 4.56, "RPBE": 6.19}, "in_rev-vdW-DF2": {"copies_by_their_bonds": {"Rh to 4 Rh": 2, "C to 2 Rh (×2); Rh to 4 Rh": 1}, "bonds_to_the_slab_Å": {"C–Rh": "2.16 to 2.51", "Rh–Rh": "2.58 to 2.70"}, "to_the_nearest_other_copy_Å": "2.75", "contacts_of_bonding_length_between_copies": {"Rh–Rh": 2}, "mean_bader_charge_e": 0.0, "work_function_eV": 3.78, "largest_move_of_a_slab_atom_Å": 0.18, "structure_Å": "Rh 4.03 9.45 1.86; C 3.07 8.63 3.55; C 1.95 9.07 2.77; C 1.50 7.97 1.89; C 2.55 6.95 1.95; C 3.58 7.47 2.87; Rh 4.00 1.42 1.91; C 2.85 2.80 3.26; C 4.17 3.32 3.07; C 5.10 2.37 3.61; C 4.35 1.27 4.12; C 2.96 1.53 3.90; Rh 6.78 9.36 1.91; C 7.14 7.99 3.65; C 6.51 9.19 4.12; C 7.38 10.29 3.86; C 8.55 9.79 3.22; C 8.40 8.36 3.09"}}, {"copies": 4, "per_nm²": 3.4, "each_further_copy_eV": {"rev-vdW-DF2": 4.56, "r²SCAN+rVV10": 5.02, "optB88-vdW": 4.46, "RPBE": 6.31, "range": "1.85 eV, 36% of their mean size (0.56 eV without RPBE)", "signs": "agree"}, "mean_of_all_copies_eV": {"rev-vdW-DF2": 4.56, "r²SCAN+rVV10": 5.02, "optB88-vdW": 4.53, "RPBE": 6.22}, "in_rev-vdW-DF2": {"copies_by_their_bonds": {"Rh to 4 Rh": 3, "C to 2 Rh (×2); Rh to 4 Rh": 1}, "bonds_to_the_slab_Å": {"C–Rh": "2.16 to 2.47", "Rh–Rh": "2.59 to 2.70"}, "to_the_nearest_other_copy_Å": "2.75 to 3.55", "contacts_of_bonding_length_between_copies": {"Rh–Rh": 2}, "mean_bader_charge_e": -0.02, "work_function_eV": 3.76, "largest_move_of_a_slab_atom_Å": 0.17, "structure_Å": "Rh 4.04 9.41 1.86; C 3.20 8.45 3.54; C 2.05 8.98 2.85; C 1.53 7.94 1.93; C 2.54 6.88 1.88; C 3.64 7.33 2.77; Rh 9.43 4.04 1.79; C 10.39 3.85 3.81; C 9.49 2.76 3.60; C 8.17 3.29 3.45; C 8.25 4.71 3.57; C 9.62 5.06 3.79; Rh 3.97 1.38 1.92; C 3.00 3.03 3.04; C 4.41 3.08 3.31; C 4.77 1.88 3.99; C 3.60 1.07 4.11; C 2.50 1.78 3.53; Rh 6.79 9.39 1.91; C 6.93 8.22 3.81; C 6.55 9.57 4.13; C 7.61 10.44 3.72; C 8.63 9.64 3.13; C 8.22 8.26 3.19"}}, {"copies": 5, "per_nm²": 4.3, "each_further_copy_eV": {"rev-vdW-DF2": 7.31, "r²SCAN+rVV10": 7.74, "optB88-vdW": 7.53, "RPBE": 10.39, "range": "3.08 eV, 37% of their mean size (0.43 eV without RPBE)", "signs": "agree"}, "mean_of_all_copies_eV": {"rev-vdW-DF2": 5.11, "r²SCAN+rVV10": 5.56, "optB88-vdW": 5.13, "RPBE": 7.05}, "in_rev-vdW-DF2": {"copies_by_their_bonds": {"Rh to 4 Rh": 2, "C to 1 Rh; C to 2 Rh; H to 1 Rh; Rh to 4 Rh": 1, "C to 1 Rh; Rh to 4 Rh": 1, "C to 2 Rh; H to 1 Rh; Rh to 4 Rh": 1}, "bonds_to_the_slab_Å": {"C–Rh": "2.07 to 2.25", "H–Rh": "1.74 to 1.80", "Rh–Rh": "2.56 to 2.83"}, "to_the_nearest_other_copy_Å": "2.11 to 3.27", "contacts_of_bonding_length_between_copies": {"C–Rh": 3, "Rh–Rh": 2}, "mean_bader_charge_e": -0.09, "work_function_eV": 3.57, "largest_move_of_a_slab_atom_Å": 0.19, "structure_Å": "Rh 1.28 4.19 2.02; C 0.79 2.41 3.11; C 2.12 2.73 3.53; C 3.10 2.12 2.63; C 2.29 1.39 1.61; C 0.84 1.58 1.90; Rh 3.97 3.93 2.02; C 4.89 4.99 3.87; C 5.30 3.62 3.74; C 6.14 3.52 2.59; C 6.37 4.87 2.06; C 5.55 5.74 2.87; Rh 9.24 9.59 1.88; C 7.71 10.15 3.31; C 8.18 8.86 3.72; C 9.54 8.98 4.11; C 9.93 10.34 3.94; C 8.80 11.07 3.45; Rh 9.40 4.11 1.84; C 9.93 5.32 3.63; C 11.39 5.38 3.70; C 11.87 6.20 2.63; C 10.72 6.67 1.82; C 9.51 6.11 2.51; Rh 3.97 9.31 1.97; C 2.51 8.91 3.65; C 3.01 10.21 3.95; C 4.41 10.12 4.14; C 4.78 8.75 4.00; C 3.60 8.00 3.71"}}, {"copies": 6, "per_nm²": 5.2, "each_further_copy_eV": {"rev-vdW-DF2": 5.94, "r²SCAN+rVV10": 6.59, "optB88-vdW": 5.69, "RPBE": 7.97, "range": "2.28 eV, 35% of their mean size (0.90 eV without RPBE)", "signs": "agree"}, "mean_of_all_copies_eV": {"rev-vdW-DF2": 5.25, "r²SCAN+rVV10": 5.73, "optB88-vdW": 5.23, "RPBE": 7.21}, "in_rev-vdW-DF2": {"copies_by_their_bonds": {"Rh to 4 Rh": 4, "C to 2 Rh; H to 1 Rh; Rh to 4 Rh": 2}, "bonds_to_the_slab_Å": {"C–Rh": "2.09 to 2.45", "H–Rh": "1.87", "Rh–Rh": "2.60 to 2.80"}, "to_the_nearest_other_copy_Å": "2.10 to 2.93", "contacts_of_bonding_length_between_copies": {"C–Rh": 6, "Rh–Rh": 4, "H–Rh": 2}, "mean_bader_charge_e": -0.03, "work_function_eV": 3.92, "largest_move_of_a_slab_atom_Å": 0.12, "structure_Å": "Rh 1.27 9.43 1.85; C 1.07 7.85 3.38; C 2.17 8.60 3.89; C 1.74 9.93 4.11; C 0.35 10.00 3.82; C -0.07 8.71 3.36; Rh 1.27 4.04 1.85; C 1.07 2.45 3.38; C 2.17 3.20 3.89; C 1.74 4.53 4.11; C 0.35 4.61 3.82; C -0.07 3.32 3.36; Rh 6.82 1.38 1.99; C 8.03 -0.42 3.52; C 7.77 -0.59 4.90; C 8.09 0.61 5.57; C 8.56 1.54 4.63; C 8.52 0.94 3.33; Rh 6.82 6.77 1.99; C 8.03 4.97 3.52; C 7.77 4.80 4.91; C 8.09 6.00 5.57; C 8.56 6.93 4.63; C 8.52 6.33 3.33; Rh 6.72 9.47 1.92; C 4.89 6.85 2.80; C 5.62 7.59 3.77; C 5.41 9.01 3.55; C 4.61 9.14 2.37; C 4.25 7.81 1.85; Rh 6.72 4.08 1.92; C 4.89 1.46 2.79; C 5.62 2.19 3.77; C 5.41 3.62 3.55; C 4.61 3.75 2.37; C 4.25 2.42 1.85"}}], "denser_layers": "With 7 copies PET-MAD's relaxations left no such layer: a copy broke up (23 starts); a copy rose out of contact with the slab (22 starts); two copies came within bonding distance (19 starts). DFT didn't try that count. So the last row is where the search ended, and a real layer may saturate before or after it.", "unevenness": "In rev-vdW-DF2 these counts lie above patches of a thinner and a denser layer: 5 (0.68 eV a cell). Either the copies gather into islands, or the cell or the search missed a lower arrangement.", "lower_structures": ["In rev-vdW-DF2, with 5 in the cell, a start in which a copy broke up ended 0.45 eV a cell lower, so that layer is at best metastable.", "In rev-vdW-DF2, with 6 in the cell, a start in which a copy broke up ended 0.43 eV a cell lower, so that layer is at best metastable."], "whether_the_methods_agree_on_further_copies": {"margin_eV": 0.05, "on_each_member's_sign": {"agree": 6, "disagree": 0}, "on_each_pair's_order": {"agree": 12, "disagree": 1, "too_close_to_tell": 2}}, "run_times": ["a search for a fragment's layers with the learned potential PET-MAD (157 atoms): 5,510 s on 16 vCPUs (AMD EPYC).", "anneals by molecular dynamics, and relaxations with a learned potential, and not DFT, 6 runs (91 to 146 atoms): 109 to 175 s each on one shared H100.", "relaxations with a learned potential, and not DFT, 6 runs (91 to 146 atoms): 2 to 3 s each on one shared H100.", "rev-vdW-DF2 relaxation of a slab in our DFT code, 25 runs (80 to 146 atoms): 67 to 2,887 s each on 16 vCPUs (AMD EPYC, Intel Xeon).", "rev-vdW-DF2 single point on a slab in our DFT code, with a search for lower electronic states, 8 runs (80 to 146 atoms): 27 to 1,101 s each on 16 vCPUs (AMD EPYC, Intel Xeon).", "r²SCAN+rVV10 single point on a slab in our DFT code, with a search for lower electronic states, 7 runs (80 to 146 atoms): 194 to 1,348 s each on 16 vCPUs (AMD EPYC, Intel Xeon).", "optB88-vdW single point on a slab in our DFT code, with a search for lower electronic states, 7 runs (80 to 146 atoms): 53 to 341 s each on 16 vCPUs (AMD EPYC, Intel Xeon).", "RPBE single point on a slab in our DFT code, with a search for lower electronic states, 7 runs (80 to 146 atoms): 44 to 156 s each on 16 vCPUs (AMD EPYC, Intel Xeon)."]}